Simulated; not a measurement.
{"formula": "YInTeSe", "space_group": "R3m", "property": "surface energy and band edges", "of": {"face": "(0 1 -1 5)", "terminations": ["half a plane of In, with Te at 0.32 Å beneath it as cut", "half a plane of In, with Y at 2.39 Å beneath it as cut"]}, "method": {"name": "r²SCAN+rVV10 on a slab", "program": "dft"}, "notes": ["The cut leaves half of one plane on each side, and a face that ends in a whole plane can have very different values.", "The cut breaks 5.9 In–Te (3.25 Å), 3.5 In–Se (3.49 Å), 2.3 Y–Se (2.84 Å) and 2.3 Y–Te (3.12 Å) bonds per nm², for the two new faces together.", "The slab's two sides differ, so its energy and stress are their means, and any pair of numbers is in the order of the terminations.", "The slab is bare and stoichiometric. A learned potential (PET-OMat) chose its cut.", "The values leave out spin–orbit coupling.", "The remaining notes are on the crystal's structure and ground state.", "Without spin–orbit coupling, a narrow gap in r²SCAN+rVV10 of a compound of Sb, Te, Hg or Tl can be too wide as well as too narrow."], "caution": "Some of these results are doubtful; see the notes after them.", "structure": {"cell": {"a": 4.239, "c": 23.971}, "sites": [["Y", "3a", 0, 0, 0], ["In", "3a", 0, 0, 0.1639], ["Te", "3a", 0, 0, 0.5862], ["Se", "3a", 0, 0, 0.3932]], "relaxed_in": "r²SCAN+rVV10", "starting_structure": "a calculated one from the Alexandria database", "slab": {"atoms": 56, "thickness_A": 20.4, "surface_cell": {"a": 8.48, "b": 10.29, "gamma": 78.1}}}, "values": {"mean_surface_energy_J_per_m2": null, "ionisation_energy_eV": null, "electron_affinity_eV": null}, "ground_state": {"method": "r²SCAN+rVV10", "program": "dft", "energy_above_hull_meV_per_atom": 79, "magnetic_order": "none"}, "notes_on_the_results": {"notes": ["As cut, the slab seems to have an electric field inside, from a polar cut or from charge that passes between its sides, and it wasn't relaxed. Another termination of this face needn't have one. Such a field tilts a slab's levels, and makes its energy depend on its thickness. So its figures are unreliable, and none is given as a value."], "on_the_method": {"known_error": "None applies, since it gives no value."}}, "run_times": {"this_property": ["The learned potential PET-OMat, first guess at the structure, which DFT may not use (4 atoms): 13 s on 4 vCPUs (AMD EPYC).", "The learned potential PET-OMat, screening and relaxations of candidate slabs, 6 runs (at most 128 atoms): from 33 s (1 face) to 2.5 min (12 faces) on 16 vCPUs, summing to 5.9 min.", "r²SCAN+rVV10 single point, 19 runs: from 20 s (4 atoms, 1,820 k-points) to 11 min (80 atoms, 35 k-points, cell with vacuum) on 16 vCPUs, summing to 48 min.", "r²SCAN+rVV10 single point, 9 runs: from 17 s (4 atoms, 256 k-points) to 52 s (28 atoms, 6 k-points, cell with vacuum) on 4 vCPUs (Intel Xeon), summing to 4.9 min.", "r²SCAN+rVV10 relaxation in a fixed cell, 2 runs (9 k-points, cell with vacuum): 36 s (28 atoms, 5 steps) and 74 s (40 atoms, 6 steps) on 16 vCPUs (Intel Xeon).", "r²SCAN+rVV10 single point with band energies (40 atoms, 16 k-points, bands at 20 k-points, cell with vacuum): 2.5 min on 16 vCPUs (Intel Xeon).", "r²SCAN+rVV10 single point with band energies (4 atoms, 196 k-points, bands at 1 k-point): 9 s on 4 vCPUs (Intel Xeon).", "HSE06 single point with band energies (4 atoms, 196 k-points, bands at 1 k-point): 19 s on 16 vCPUs (Intel Xeon).", "HSE06 single point (28 atoms, 6 k-points, cell with vacuum): 2.4 min on 16 vCPUs (Intel Xeon).", "Together these used 17 vCPU-hours.", "These runs were for 9 cuts of its faces together."]}}